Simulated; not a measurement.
{"series": "Ions by the loss of X from SnFX, in the gas", "what_changes": "the ligand X", "about": "These values are gathered from the members' own records, and the series may have further members that aren't given here. A pair of members is compared in the methods that have both. The methods disagree on it if two put it in opposite orders, each by more than any stated margin, and it's otherwise too close to tell if one is within that margin. Signs are counted likewise. A percentage is null where the mean size is within the margin. Agreement between methods doesn't show that they're right.", "quantities": [{"quantity": "the threshold at 0 K of dissociative attachment, with the electron on what is lost, in eV", "methods_and_checks": ["A threshold is the least energy that an electron has to bring for the parts at rest, with no barrier or resonance calculated, and a negative one means that the step gives out energy. Single points in PySCF, in a triple-zeta basis with diffuse functions (quadruple zeta for CCSD(T)), on ωB97X-D3(BJ) structures, with a shared spin–orbit shift and, unless the value is vertical, zero-point energy. A member may never have been made. Each ion has the lowest form that any start reached. Other isomers weren't searched for, and may lie lower. Thresholds of attachment aren't checked against measurements."], "members": [{"member": "e⁻ + SnHF → SnF + H⁻ (X = H)", "ωB97M-V": 1.78, "PBE0-D3(BJ)": 1.87, "r²SCAN-D4": 1.82, "B2GP-PLYP-D3(BJ)": 1.95, "CCSD(T)": 1.84}, {"member": "e⁻ + SnMeF → SnF + CH3⁻ (X = Me)", "ωB97M-V": 2.37, "PBE0-D3(BJ)": 2.44, "r²SCAN-D4": 2.36, "B2GP-PLYP-D3(BJ)": 2.42, "CCSD(T)": 2.37}, {"member": "e⁻ + SnF2 → SnF + F⁻ (X = F)", "ωB97M-V": 1.88, "PBE0-D3(BJ)": 1.88, "r²SCAN-D4": 1.97, "B2GP-PLYP-D3(BJ)": 1.85, "CCSD(T)": 1.92}, {"member": "e⁻ + SnFCl → SnF + Cl⁻ (X = Cl)", "ωB97M-V": 0.44, "PBE0-D3(BJ)": 0.51, "r²SCAN-D4": 0.52, "B2GP-PLYP-D3(BJ)": 0.51, "CCSD(T)": 0.5}, {"member": "e⁻ + SnFBr → SnF + Br⁻ (X = Br)", "ωB97M-V": 0.15, "PBE0-D3(BJ)": 0.23, "r²SCAN-D4": 0.24, "B2GP-PLYP-D3(BJ)": 0.26, "CCSD(T)": 0.18}, {"member": "e⁻ + SnFI → SnF + I⁻ (X = I)", "ωB97M-V": -0.24, "PBE0-D3(BJ)": -0.13, "r²SCAN-D4": -0.14, "B2GP-PLYP-D3(BJ)": -0.06, "CCSD(T)": -0.2}, {"member": "e⁻ + SnF(NH2) → SnF + NH2⁻ (X = NH2, amido)", "ωB97M-V": 2.66, "PBE0-D3(BJ)": 2.71, "r²SCAN-D4": 2.71, "B2GP-PLYP-D3(BJ)": 2.69, "CCSD(T)": 2.65}, {"member": "e⁻ + SnF(hmds) → SnF + hmds⁻ (X = hmds, bis(trimethylsilyl)amido)", "ωB97M-V": 0.96, "PBE0-D3(BJ)": 1.04, "r²SCAN-D4": 0.96, "B2GP-PLYP-D3(BJ)": 1.14}, {"member": "e⁻ + SnF(OH) → SnF + OH⁻ (X = OH, hydroxo)", "ωB97M-V": 2.4, "PBE0-D3(BJ)": 2.42, "r²SCAN-D4": 2.46, "B2GP-PLYP-D3(BJ)": 2.39, "CCSD(T)": 2.39}, {"member": "e⁻ + SnF(dmamp) → SnF + dmamp⁻ (X = dmamp, 1-dimethylamino-2-methyl-2-propoxo)", "ωB97M-V": 2.39, "PBE0-D3(BJ)": 2.35, "r²SCAN-D4": 2.34, "B2GP-PLYP-D3(BJ)": 2.51}], "agreement": {"margin": 0.05, "all methods": {"on_each_member's_sign": {"agree": 10, "disagree": 0}, "on_each_pair's_order": {"agree": 41, "disagree": 3, "too_close_to_tell": 1}}, "PBE0-D3(BJ) against ωB97M-V": {"on_each_member's_sign": {"agree": 10, "disagree": 0}, "on_each_pair's_order": {"agree": 41, "disagree": 0, "too_close_to_tell": 4}, "mean_difference": 0.053, "mean_absolute_difference_as_percent_of_the_mean_size": 4.0, "mean_absolute_difference_in_changes_between_members_as_percent_of_their_mean_size": 4.2}, "r²SCAN-D4 against ωB97M-V": {"on_each_member's_sign": {"agree": 10, "disagree": 0}, "on_each_pair's_order": {"agree": 42, "disagree": 0, "too_close_to_tell": 3}, "mean_difference": 0.045, "mean_absolute_difference_as_percent_of_the_mean_size": 3.7, "mean_absolute_difference_in_changes_between_members_as_percent_of_their_mean_size": 4.7}, "B2GP-PLYP-D3(BJ) against ωB97M-V": {"on_each_member's_sign": {"agree": 10, "disagree": 0}, "on_each_pair's_order": {"agree": 41, "disagree": 1, "too_close_to_tell": 3}, "mean_difference": 0.087, "mean_absolute_difference_as_percent_of_the_mean_size": 6.2, "mean_absolute_difference_in_changes_between_members_as_percent_of_their_mean_size": 7.5}, "CCSD(T) against ωB97M-V": {"on_each_member's_sign": {"agree": 8, "disagree": 0}, "on_each_pair's_order": {"agree": 27, "disagree": 0, "too_close_to_tell": 1}, "mean_difference": 0.0263, "mean_absolute_difference_as_percent_of_the_mean_size": 2.1, "mean_absolute_difference_in_changes_between_members_as_percent_of_their_mean_size": 2.6}}}, {"quantity": "the threshold at 0 K of dissociative ionisation, in eV", "methods_and_checks": ["A threshold is the least energy that an electron has to bring for the parts at rest, with no barrier or resonance calculated, and a negative one means that the step gives out energy. Single points in PySCF, in a triple-zeta basis with diffuse functions (quadruple zeta for CCSD(T)), on ωB97X-D3(BJ) structures, with a shared spin–orbit shift and, unless the value is vertical, zero-point energy. A member may never have been made. Each ion has the lowest form that any start reached. Other isomers weren't searched for, and may lie lower. The check that follows covers only the members that are marked as within it. On 16 measured thresholds of dissociative ionisation (of halomethanes, three hydrides and three carbonyls), ωB97M-V is off by a mean of 0.25 eV (2.1%), which passes the limit of 3% that was set beforehand, as do its trends."], "members": [{"member": "e⁻ + SnHF → SnF⁺ + H + 2 e⁻ (X = H)", "ωB97M-V": 9.77, "PBE0-D3(BJ)": 9.74, "r²SCAN-D4": 9.83, "B2GP-PLYP-D3(BJ)": 9.67, "CCSD(T)": 9.8}, {"member": "e⁻ + SnMeF → SnF⁺ + CH3 + 2 e⁻ (X = Me)", "ωB97M-V": 9.65, "PBE0-D3(BJ)": 9.65, "r²SCAN-D4": 9.57, "B2GP-PLYP-D3(BJ)": 9.58, "CCSD(T)": 9.66}, {"member": "e⁻ + SnF2 → SnF⁺ + F + 2 e⁻ (X = F)", "ωB97M-V": 12.44, "PBE0-D3(BJ)": 12.38, "r²SCAN-D4": 12.6, "B2GP-PLYP-D3(BJ)": 12.42, "CCSD(T)": 12.5}, {"member": "e⁻ + SnFCl → SnF⁺ + Cl + 2 e⁻ (X = Cl)", "ωB97M-V": 11.26, "PBE0-D3(BJ)": 11.31, "r²SCAN-D4": 11.43, "B2GP-PLYP-D3(BJ)": 11.23, "CCSD(T)": 11.26}, {"member": "e⁻ + SnFBr → SnF⁺ + Br + 2 e⁻ (X = Br)", "ωB97M-V": 10.61, "PBE0-D3(BJ)": 10.78, "r²SCAN-D4": 10.9, "B2GP-PLYP-D3(BJ)": 10.7, "CCSD(T)": 10.68}, {"member": "e⁻ + SnFI → SnF⁺ + I + 2 e⁻ (X = I)", "ωB97M-V": 9.91, "PBE0-D3(BJ)": 10.13, "r²SCAN-D4": 10.2, "B2GP-PLYP-D3(BJ)": 10.07, "CCSD(T)": 9.98}, {"member": "e⁻ + SnF(NH2) → SnF⁺ + NH2 + 2 e⁻ (X = NH2, amido)", "ωB97M-V": 10.56, "PBE0-D3(BJ)": 10.54, "r²SCAN-D4": 10.58, "B2GP-PLYP-D3(BJ)": 10.55, "CCSD(T)": 10.6}, {"member": "e⁻ + SnF(hmds) → SnF⁺ + hmds + 2 e⁻ (X = hmds, bis(trimethylsilyl)amido)", "ωB97M-V": 10.8, "PBE0-D3(BJ)": 10.76, "r²SCAN-D4": 10.74, "B2GP-PLYP-D3(BJ)": 10.98}, {"member": "e⁻ + SnF(OH) → SnF⁺ + OH + 2 e⁻ (X = OH, hydroxo)", "ωB97M-V": 11.33, "PBE0-D3(BJ)": 11.29, "r²SCAN-D4": 11.41, "B2GP-PLYP-D3(BJ)": 11.34, "CCSD(T)": 11.4}, {"member": "e⁻ + SnF(dmamp) → SnF⁺ + dmamp + 2 e⁻ (X = dmamp, 1-dimethylamino-2-methyl-2-propoxo)", "ωB97M-V": 11.56, "PBE0-D3(BJ)": 11.37, "r²SCAN-D4": 11.36, "B2GP-PLYP-D3(BJ)": 11.76}], "agreement": {"margin": 0.05, "all methods": {"on_each_member's_sign": {"agree": 10, "disagree": 0}, "on_each_pair's_order": {"agree": 40, "disagree": 2, "too_close_to_tell": 3}}, "PBE0-D3(BJ) against ωB97M-V": {"on_each_member's_sign": {"agree": 10, "disagree": 0}, "on_each_pair's_order": {"agree": 42, "disagree": 0, "too_close_to_tell": 3}, "mean_difference": 0.006, "mean_absolute_difference_as_percent_of_the_mean_size": 0.8, "mean_absolute_difference_in_changes_between_members_as_percent_of_their_mean_size": 12.5}, "r²SCAN-D4 against ωB97M-V": {"on_each_member's_sign": {"agree": 10, "disagree": 0}, "on_each_pair's_order": {"agree": 40, "disagree": 2, "too_close_to_tell": 3}, "mean_difference": 0.073, "mean_absolute_difference_as_percent_of_the_mean_size": 1.3, "mean_absolute_difference_in_changes_between_members_as_percent_of_their_mean_size": 18.3}, "B2GP-PLYP-D3(BJ) against ωB97M-V": {"on_each_member's_sign": {"agree": 10, "disagree": 0}, "on_each_pair's_order": {"agree": 44, "disagree": 0, "too_close_to_tell": 1}, "mean_difference": 0.041, "mean_absolute_difference_as_percent_of_the_mean_size": 0.8, "mean_absolute_difference_in_changes_between_members_as_percent_of_their_mean_size": 12.2}, "CCSD(T) against ωB97M-V": {"on_each_member's_sign": {"agree": 8, "disagree": 0}, "on_each_pair's_order": {"agree": 27, "disagree": 0, "too_close_to_tell": 1}, "mean_difference": 0.0438, "mean_absolute_difference_as_percent_of_the_mean_size": 0.4, "mean_absolute_difference_in_changes_between_members_as_percent_of_their_mean_size": 3.0}}}, {"quantity": "the threshold at 0 K of dissociative attachment, with the electron on what remains, in eV", "methods_and_checks": ["A threshold is the least energy that an electron has to bring for the parts at rest, with no barrier or resonance calculated, and a negative one means that the step gives out energy. Single points in PySCF, in a triple-zeta basis with diffuse functions (quadruple zeta for CCSD(T)), on ωB97X-D3(BJ) structures, with a shared spin–orbit shift and, unless the value is vertical, zero-point energy. A member may never have been made. Each ion has the lowest form that any start reached. Other isomers weren't searched for, and may lie lower. Thresholds of attachment aren't checked against measurements."], "members": [{"member": "e⁻ + SnHF → SnF⁻ + H (X = H)", "ωB97M-V": 1.49, "PBE0-D3(BJ)": 1.3, "r²SCAN-D4": 1.27, "B2GP-PLYP-D3(BJ)": 1.41, "CCSD(T)": 1.44}, {"member": "e⁻ + SnMeF → SnF⁻ + CH3 (X = Me)", "ωB97M-V": 1.37, "PBE0-D3(BJ)": 1.21, "r²SCAN-D4": 1.01, "B2GP-PLYP-D3(BJ)": 1.32, "CCSD(T)": 1.31}, {"member": "e⁻ + SnF2 → SnF⁻ + F (X = F)", "ωB97M-V": 4.16, "PBE0-D3(BJ)": 3.94, "r²SCAN-D4": 4.03, "B2GP-PLYP-D3(BJ)": 4.16, "CCSD(T)": 4.15}, {"member": "e⁻ + SnFCl → SnF⁻ + Cl (X = Cl)", "ωB97M-V": 2.98, "PBE0-D3(BJ)": 2.87, "r²SCAN-D4": 2.87, "B2GP-PLYP-D3(BJ)": 2.97, "CCSD(T)": 2.9}, {"member": "e⁻ + SnFBr → SnF⁻ + Br (X = Br)", "ωB97M-V": 2.33, "PBE0-D3(BJ)": 2.34, "r²SCAN-D4": 2.34, "B2GP-PLYP-D3(BJ)": 2.44, "CCSD(T)": 2.33}, {"member": "e⁻ + SnFI → SnF⁻ + I (X = I)", "ωB97M-V": 1.63, "PBE0-D3(BJ)": 1.69, "r²SCAN-D4": 1.64, "B2GP-PLYP-D3(BJ)": 1.8, "CCSD(T)": 1.63}, {"member": "e⁻ + SnF(NH2) → SnF⁻ + NH2 (X = NH2, amido)", "ωB97M-V": 2.28, "PBE0-D3(BJ)": 2.1, "r²SCAN-D4": 2.01, "B2GP-PLYP-D3(BJ)": 2.29, "CCSD(T)": 2.25}, {"member": "e⁻ + SnF(hmds) → SnF⁻ + hmds (X = hmds, bis(trimethylsilyl)amido)", "ωB97M-V": 2.52, "PBE0-D3(BJ)": 2.32, "r²SCAN-D4": 2.18, "B2GP-PLYP-D3(BJ)": 2.72}, {"member": "e⁻ + SnF(OH) → SnF⁻ + OH (X = OH, hydroxo)", "ωB97M-V": 3.05, "PBE0-D3(BJ)": 2.85, "r²SCAN-D4": 2.85, "B2GP-PLYP-D3(BJ)": 3.07, "CCSD(T)": 3.05}, {"member": "e⁻ + SnF(dmamp) → SnF⁻ + dmamp (X = dmamp, 1-dimethylamino-2-methyl-2-propoxo)", "ωB97M-V": 3.28, "PBE0-D3(BJ)": 2.93, "r²SCAN-D4": 2.8, "B2GP-PLYP-D3(BJ)": 3.49}], "agreement": {"margin": 0.05, "all methods": {"on_each_member's_sign": {"agree": 10, "disagree": 0}, "on_each_pair's_order": {"agree": 40, "disagree": 2, "too_close_to_tell": 3}}, "PBE0-D3(BJ) against ωB97M-V": {"on_each_member's_sign": {"agree": 10, "disagree": 0}, "on_each_pair's_order": {"agree": 42, "disagree": 0, "too_close_to_tell": 3}, "mean_difference": -0.154, "mean_absolute_difference_as_percent_of_the_mean_size": 6.7, "mean_absolute_difference_in_changes_between_members_as_percent_of_their_mean_size": 12.5}, "r²SCAN-D4 against ωB97M-V": {"on_each_member's_sign": {"agree": 10, "disagree": 0}, "on_each_pair's_order": {"agree": 40, "disagree": 2, "too_close_to_tell": 3}, "mean_difference": -0.209, "mean_absolute_difference_as_percent_of_the_mean_size": 8.5, "mean_absolute_difference_in_changes_between_members_as_percent_of_their_mean_size": 18.3}, "B2GP-PLYP-D3(BJ) against ωB97M-V": {"on_each_member's_sign": {"agree": 10, "disagree": 0}, "on_each_pair's_order": {"agree": 44, "disagree": 0, "too_close_to_tell": 1}, "mean_difference": 0.058, "mean_absolute_difference_as_percent_of_the_mean_size": 3.4, "mean_absolute_difference_in_changes_between_members_as_percent_of_their_mean_size": 11.9}, "CCSD(T) against ωB97M-V": {"on_each_member's_sign": {"agree": 8, "disagree": 0}, "on_each_pair's_order": {"agree": 27, "disagree": 0, "too_close_to_tell": 1}, "mean_difference": -0.0287, "mean_absolute_difference_as_percent_of_the_mean_size": 1.2, "mean_absolute_difference_in_changes_between_members_as_percent_of_their_mean_size": 3.3}}}]}